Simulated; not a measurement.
{"subject": "InP with Si on 1.56% of the P sites (3.1×10²⁰ cm⁻³)", "series": ["Dopants on 1.56% of the P sites of InP (3.1×10²⁰ cm⁻³)", "Si on P in InP"], "host": {"name": "InP", "space_group": "F-43m", "conventional_vectors_ang": {"a": [5.886, 0.0, 0.0], "b": [0.0, 5.886, 0.0], "c": [0.0, 0.0, 5.886]}, "about": "Its lattice was relaxed beforehand in our DFT code, with r²SCAN+rVV10.", "conduction_edge_at": "Γ", "valence_edge_at": "Γ"}, "cell": {"about": "One neutral dopant in a periodic cell with the undoped lattice, so the dopants form an ordered array, all of them substitutional, with no pairs, clusters or compensating defects. It doesn't show whether so much can be dissolved, or how much of it would be active in a real sample. In particular, one neutral dopant can't form a negative DX centre by taking another's electron.", "formula": "In64P63Si", "nearest_dopants_apart_ang": 16.6, "vectors_ang": [[0.0, 11.771, 11.771], [11.771, 0.0, 11.771], [11.771, 11.771, 0.0]]}, "structure": {"method": "r²SCAN in VASP 6.6.1 (our patched build), on a k-mesh of 3×3×3, through Γ, with our own optimiser. PBEsol first relaxed 6 starts with no symmetry in a cell of 64 atoms: the dopant on its site, with its neighbours moved out or in, with a bond broken in either of two ways, and shaken. r²SCAN then relaxed the lowest few there, each with the symmetry that it nearly had, and the best once more with no symmetry and a bond stretched. The lowest, and up to three others that might be lower at this concentration, were then relaxed in this cell. A form with less symmetry is taken only if it's lower by about 0.03 eV. In r²SCAN, a dopant whose valence differs from the replaced atom's began with a moment, and unless one is given lost it, or was lower without it. A hybrid's own relaxation, which wasn't run, might trap a carrier that this leaves free.", "site": "P site, beside 4 In", "point_group": "-43m", "keeps_the_site's_symmetry": true, "dopant's_move_ang": 0.0, "bonds_ang": ["In 2.539", "In 2.539", "In 2.539", "In 2.539"], "the_replaced_atom's_bonds_ang": ["In 2.549", "In 2.549", "In 2.549", "In 2.549"], "atoms_near_the_dopant_ang": ["Si 0.000 0.000 0.000", "In -1.466 -1.466 -1.466", "In -1.466 1.466 1.466", "In 1.466 -1.466 1.466", "In 1.466 1.466 -1.466", "P 2.954 2.954 -0.009", "P -2.954 -2.954 -0.009", "P 2.954 -0.009 2.954", "P 0.009 -2.954 2.954", "P -2.954 -0.009 -2.954", "P 0.009 2.954 -2.954", "P -0.009 2.954 2.954", "P -2.954 0.009 2.954", "P -2.954 2.954 0.009", "P -0.009 -2.954 -2.954", "P 2.954 0.009 -2.954", "P 2.954 -2.954 0.009"]}, "lattice_strain": {"method": "r²SCAN in VASP 6.6.1 (our patched build): the doped cell's stress, less the undoped cell's and corrected for the plane waves' cutoff and the forces left on its atoms, over the host's stiffness. This is the strain that would free the cell, to first order, averaged over the dopant's orientations. It includes the free carriers' own effect. The bands below are at the undoped lattice, and the gap's further change is the undoped host's under this strain, in r²SCAN.", "known_error": "Against measured lattices, for 17 dopants in Si, Ge, diamond, GaAs, GaSb and two oxides, the median error in the strain over the dopants' density was 0.25 Å³, or 9%, with every sign right, which passed our check. In those oxides, Nb's in SrTiO₃ was 1% too large, and Sn's in In₂O₃ 37% too small. It has no layered host.", "mean_linear_strain_percent": 0.04, "linear_strain_over_the_dopants'_density_ang3": 1.32, "gap's_further_change_eV": -0.007}, "bands": {"method": "Each method is a self-consistent run in VASP 6.6.1 (our patched build) on the structure above, with a Gaussian smearing of 0.08 eV and no spin–orbit coupling. Our own script unfolds its orbitals by projecting them on the host's Bloch states. A doped cell's band edge is where most of the weight of the host's edge state has gone, so the dopant's own states may lie in the gap beyond it. Where the dopant splits degenerate states, an edge or valley is the mean of those that fold onto one k-point of the cell. Changes are from the same cell with no dopant, and an edge's own shift is against the mean potential at the cores of the host's atoms beyond the dopant's neighbours. A share on an atom is that of the weight within all the atoms' spheres. Carriers count as free where over half of their orbital (or 35%, if that gives a whole number of them) lies on the host's few states nearest the edge, or nearly all on its nearest dozen, and the edge itself holds some. Two filled orbitals that share one such state evenly count as one. The plane waves reach 330 eV, with the PAW files In_d_GW, P_GW and Si_GW. The undoped host's Fermi surface for that many carriers comes from fine k-meshes of its primitive cell, in the same method, at 0 K, and gives the rigid bands' values. The unfolded band's shift and slope at 4 pairs of k-points then give the values with the dopant, and those with the same carriers in a uniform background in its place. Those points lie away from the array's Bragg planes, on HSE06's surface for the nearest of 0.5, 1, 2 or 3 carriers in the cell. An ordered array also slows an orbital just by mixing in the host's states that it folds nearby, as a random alloy wouldn't. So the slope is divided by that which the same mixture of up to 14 of the nearest would have in the rigid bands. The Fermi level and the edges keep the array's repulsion between those states, except among nearly level ones, whose mean is taken. The optical mass is ne²/ε₀ωp², with ωp unscreened, so a measured plasma edge lies lower by about √ε∞. It has no enhancement by phonons. None of these functionals has the carriers' dynamical screening, which narrows a real doped crystal's gap, and only the hybrid has part of their exchange. The absorption edge is the lowest vertical transition that the carriers don't block, whether or not it's allowed, with no excitons or band tails. The band that holds no carriers is taken to shift as its edge does.", "known_error": "The masses missed our check against measured plasma energies: for 10 pairs of host and dopant, HSE06's median error was 32%, and the meta-GGAs' 19 to 34%. In HSE06, Mo in In₂O₃ got no mass, and counts as a miss. P in Ge was within 1%, Sn in In₂O₃ about 10% too light, C in GaAs 45% too heavy, and Nb in SrTiO₃ 65% too light. Two labs' masses for Al in ZnO themselves differ by a factor of 1.8. The rise of the absorption edge, or of the Fermi level over the valence edge, missed our check: for 10 donors in oxides and GaN, HSE06's was always above the measured one, by a median of 0.24 eV, or 82%, and the meta-GGAs' by 0.23 to 0.29 eV. It had the right order in 39 of the 41 pairs of one lab's samples that differ by over 0.05 eV. The gap's narrowing by carriers missed our check: for Si in β-Ga₂O₃ and Zn in GaAs, HSE06 gave only about 12% of that inferred from measurements, and the meta-GGAs about 5%. In our tests on F in ZnO and Al in Si, a cutoff of 620 eV with finer grids moved the meta-GGAs' change of gap, Fermi level and mass by at most 1%. For Al in 54 atoms of Si, a finer k-mesh moved HSE06's by 3%, 1% and under 1%. The array's shape matters. For 147 dopants in two shapes of cell, scaled to one concentration, r²SCAN's change of gap differed by a median of 0.012 eV (28% of it), and for one in ten by over 0.04 eV, or more than its own size. Between two shapes of cell, for 120 donors and acceptors in r²SCAN, the dopant's effect on the Fermi level differed by a median of 0.006 eV (2% of its depth), and for one in ten by over 0.04 eV (9%). Its effect on the mass differed by under 4% of the mass for nine in ten. ", "r²SCAN, a meta-GGA": {"k_mesh": "3×3×3, through Γ", "spin": "It was run without spin.", "outcome": "Each dopant gives 1 free hole to the host's valence band, or 3.1×10²⁰ cm⁻³.", "gap_change_eV": -0.063, "conduction_edge": {"shift_eV": 0.041, "weight_kept_percent": 99, "on_the_dopant_percent": 0.4}, "valence_edge": {"shift_eV": 0.104, "weight_kept_percent": 83, "on_the_dopant_percent": 5.4, "split_between": [{"shift_eV": -0.278, "weight_percent": 16}, {"shift_eV": 0.104, "weight_percent": 83}]}, "free_holes": {"with_the_dopant": {"fermi_level_below_the_valence_edge_eV": 0.103, "fermi_level_below_the_conduction_edge_eV": 1.116, "absorption_edge's_rise_eV": 0.131, "optical_mass_in_electron_masses": 0.537, "unscreened_plasma_energy_eV": 0.887}, "undoped_in_a_uniform_background": {"gap_change_eV": 0.006, "fermi_level_below_the_valence_edge_eV": 0.112, "absorption_edge's_rise_eV": 0.21, "optical_mass_in_electron_masses": 0.486, "unscreened_plasma_energy_eV": 0.933}, "undoped_with_rigid_bands": {"fermi_level_below_the_valence_edge_eV": 0.112, "absorption_edge's_rise_eV": 0.204, "optical_mass_in_electron_masses": 0.484, "unscreened_plasma_energy_eV": 0.934, "states_at_the_fermi_level_per_eV_cm3": 4.2e+21}, "rigid_bands'_change_with_spin_orbit_coupling": {"fermi_level's_depth_eV": 0.025, "optical_mass_percent": 15}}, "band_at_the_fermi_surface": {"slope_over_the_undoped_band's": 0.9, "at_each_pair_of_k_points": [0.91, 0.9, 0.9, 0.91], "with_only_the_seven_nearest_put_down_to_the_array": 0.89, "with_the_array's_own_slowing": 0.77, "weight_kept_percent": 75, "on_the_dopant_percent": 6.3, "mostly_in_its_shell": "p", "on_the_replaced_atom_when_undoped_percent": 1.2}}, "TASK, a meta-GGA made for band gaps": {"k_mesh": "3×3×3, through Γ", "spin": "It was run without spin.", "outcome": "Each dopant gives 1 free hole to the host's valence band, or 3.1×10²⁰ cm⁻³.", "gap_change_eV": -0.075, "conduction_edge": {"shift_eV": 0.04, "weight_kept_percent": 98, "on_the_dopant_percent": 0.3}, "valence_edge": {"shift_eV": 0.114, "weight_kept_percent": 83, "on_the_dopant_percent": 5.6, "split_between": [{"shift_eV": -0.293, "weight_percent": 17}, {"shift_eV": 0.114, "weight_percent": 82}]}, "free_holes": {"with_the_dopant": {"fermi_level_below_the_valence_edge_eV": 0.105, "fermi_level_below_the_conduction_edge_eV": 1.844, "absorption_edge's_rise_eV": 0.115, "optical_mass_in_electron_masses": 0.534, "unscreened_plasma_energy_eV": 0.89}, "undoped_in_a_uniform_background": {"gap_change_eV": 0.007, "fermi_level_below_the_valence_edge_eV": 0.116, "absorption_edge's_rise_eV": 0.209, "optical_mass_in_electron_masses": 0.477, "unscreened_plasma_energy_eV": 0.941}, "undoped_with_rigid_bands": {"fermi_level_below_the_valence_edge_eV": 0.116, "absorption_edge's_rise_eV": 0.201, "optical_mass_in_electron_masses": 0.476, "unscreened_plasma_energy_eV": 0.943, "states_at_the_fermi_level_per_eV_cm3": 4e+21}}, "band_at_the_fermi_surface": {"slope_over_the_undoped_band's": 0.89, "at_each_pair_of_k_points": [0.89, 0.89, 0.89, 0.9], "with_only_the_seven_nearest_put_down_to_the_array": 0.88, "with_the_array's_own_slowing": 0.76, "weight_kept_percent": 73, "on_the_dopant_percent": 6.6, "mostly_in_its_shell": "p", "on_the_replaced_atom_when_undoped_percent": 1.2}}, "LAK, a meta-GGA made for gaps and bonding": {"k_mesh": "3×3×3, through Γ", "spin": "It was run without spin.", "outcome": "Each dopant gives 1 free hole to the host's valence band, or 3.1×10²⁰ cm⁻³.", "gap_change_eV": -0.076, "conduction_edge": {"shift_eV": 0.039, "weight_kept_percent": 98, "on_the_dopant_percent": 0.4}, "valence_edge": {"shift_eV": 0.115, "weight_kept_percent": 79, "on_the_dopant_percent": 6.5, "split_between": [{"shift_eV": -0.246, "weight_percent": 20}, {"shift_eV": 0.115, "weight_percent": 79}]}, "free_holes": {"with_the_dopant": {"fermi_level_below_the_valence_edge_eV": 0.093, "fermi_level_below_the_conduction_edge_eV": 1.616, "absorption_edge's_rise_eV": 0.098, "optical_mass_in_electron_masses": 0.605, "unscreened_plasma_energy_eV": 0.835}, "undoped_in_a_uniform_background": {"gap_change_eV": 0.005, "fermi_level_below_the_valence_edge_eV": 0.105, "absorption_edge's_rise_eV": 0.192, "optical_mass_in_electron_masses": 0.527, "unscreened_plasma_energy_eV": 0.896}, "undoped_with_rigid_bands": {"fermi_level_below_the_valence_edge_eV": 0.106, "absorption_edge's_rise_eV": 0.187, "optical_mass_in_electron_masses": 0.525, "unscreened_plasma_energy_eV": 0.897, "states_at_the_fermi_level_per_eV_cm3": 4.4e+21}}, "band_at_the_fermi_surface": {"slope_over_the_undoped_band's": 0.87, "at_each_pair_of_k_points": [0.87, 0.86, 0.86, 0.87], "with_only_the_seven_nearest_put_down_to_the_array": 0.85, "with_the_array's_own_slowing": 0.71, "weight_kept_percent": 69, "on_the_dopant_percent": 7.7, "mostly_in_its_shell": "p", "on_the_replaced_atom_when_undoped_percent": 1.2}, "notes": ["The mass with the dopant is rough, and may change much with the cell, since the band keeps only 69% of its weight at the sampled k-points."]}, "no_result": {"HSE06": "It wasn't run in this cell."}, "agreement": "The methods agree on the number of free carriers. At the undoped lattice the gap narrows in r²SCAN, TASK and LAK. Against the rigid bands', the optical mass rises in r²SCAN, TASK and LAK."}, "run_times": ["PBEsol relaxation of a doped cell in VASP, 6 runs (64 atoms): 244 to 414 s each on 8 vCPUs (AMD EPYC, Intel Xeon).", "r²SCAN relaxation of a doped cell in VASP, 3 runs (64 to 128 atoms): 470 to 4,900 s each on 32 vCPUs (AMD EPYC, Intel Xeon).", "r²SCAN bands of the doped cell in VASP (128 atoms): 4,664 s on 32 vCPUs (AMD EPYC).", "r²SCAN bands of the undoped cell in VASP (128 atoms): 3,751 s on 32 vCPUs (AMD EPYC).", "r²SCAN bands of the undoped cell with carriers in a uniform background in VASP (128 atoms): 5,843 s on 32 vCPUs (Intel Xeon).", "TASK bands of the doped cell in VASP (128 atoms): 4,277 s on 32 vCPUs (AMD EPYC).", "TASK bands of the undoped cell in VASP (128 atoms): 4,544 s on 32 vCPUs (AMD EPYC).", "TASK bands of the undoped cell with carriers in a uniform background in VASP (128 atoms): 4,039 s on 32 vCPUs (AMD EPYC).", "LAK bands of the doped cell in VASP (128 atoms): 3,416 s on 32 vCPUs (Intel Xeon).", "LAK bands of the undoped cell in VASP (128 atoms): 5,286 s on 32 vCPUs (AMD EPYC).", "LAK bands of the undoped cell with carriers in a uniform background in VASP (128 atoms): 4,326 s on 32 vCPUs (AMD EPYC).", "r²SCAN stress of the doped cell in VASP (128 atoms): 3,446 s on 32 vCPUs (AMD EPYC).", "r²SCAN stress of the undoped cell in VASP (128 atoms): 2,832 s on 32 vCPUs (AMD EPYC)."]}